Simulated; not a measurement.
{"formula": "Ba3ZnIr2O9", "space_group": "P6_3/mmc", "property": "refractive index and optical absorption", "method": {"name": "r²SCAN by independent particles, moved to HSE06's gap, without excitons, local fields, phonons or spin–orbit coupling", "program": "dft"}, "notes": ["The remaining notes are on the crystal's structure and ground state.", "The magnetic orders were compared without spin–orbit coupling, which is strong on Ir, and can change which is lowest.", "r²SCAN can choose the wrong magnetic order, or give one to a crystal that really has none."], "caution": "Some of these results are doubtful; see the notes after them.", "values": {"refractive_index_at_589_nm": null, "onset_of_direct_absorption_at_1_per_μm_eV": null}, "structure": {"cell": {"a": 5.764, "c": 14.219}, "sites": [["Ba", "2b", 0, 0, 0.25], ["Ba", "4f", "1/3", "2/3", 0.0837], ["Zn", "2a", 0, 0, 0], ["Ir", "4f", "1/3", "2/3", 0.6607], ["O", "6h", 0.51, 0.02, 0.25], ["O", "12k", 0.1729, 0.3458, 0.5835]], "relaxed_in": "r²SCAN", "starting_structure": "a calculated one from the Materials Project"}, "ground_state": {"method": "r²SCAN", "program": "dft", "energy_above_hull_meV_per_atom": 9, "magnetic_order": "antiferromagnetic"}, "notes_on_the_results": {"notes": ["The unshifted direct gap is under 0.15 eV. The dipoles grow as one over that gap, and a shift doesn't shrink them, so the absorption near the edge can be far too high. So none of the figures in these notes is given as a value.", "Optical spectrum by independent particles, in the DFT code with r²SCAN, without excitons, local fields, phonons or spin–orbit coupling. Every transition is moved up by 0.91 eV, which makes the least direct gap 1.02 eV, as in HSE06. That is also its band gap, to within 0.02 eV.", "The transition across r²SCAN's least direct gap is forbidden or nearly so: its Kane energy 2|p|²/m is under 0.01 eV. No transition at that point up to 3.0 eV higher has a mean Kane energy of 1 eV. But absorption is strong just above that gap, from transitions at other k-points, so this one doesn't describe the edge, which is given no Kane energy.", "Averaged over polarisations, absorption reaches 1 per μm (10⁴ cm⁻¹) at 1.06 eV, which is 0.04 eV above the band gap of 1.01 eV, and 10 per μm at 1.09 eV. At 589 nm (2.10 eV) it is 20 per μm.", "The polarisations' onsets lie close together: their spread, from where one reaches 1 per μm to where all do, is 0.04 eV.", "Up to 8 eV, the mean ε₂ has 5 peaks, of which the lowest in energy and the most prominent are 35 at 1.2 eV, 6.8 at 2.3 eV, 3.1 at 4.0 eV and 7.2 at 6.6 eV.", "With the ions held, the mean permittivity is 13.86 in the static limit, for a long-wave index of 3.72 and a birefringence of 2.053. At 589 nm the mean refractive index is 2.32 (1.86 across c and 3.06 along c), with a birefringence of 1.366. That photon's energy lies above the direct gap, so the index there is the real part of a complex one, and can change fast with the wavelength. The mean index doesn't rise from 656 nm to 486, where it is 1.52 and 0.65, so it has no Abbe number.", "Sunlight (AM1.5G) offers 47.6 mA/cm² above the band gap of 1.01 eV, of which a film 500 nm thick on a mirror, with no reflection at its front, absorbs 45.7. With only the radiative loss of a perfect absorber with that gap, the film's efficiency would be 30.3%.", "The shift exceeds the gap that it corrects, so the strength of the absorption near the edge is uncertain. In a magnet one shift for all transitions is crude, and those within an ion's own shell, which colour many such crystals, are missing. Its magnetic order, with its orbitals, has less symmetry than the given structure, and so adds to any difference between polarisations. Domains, or warmth, would average that part out. If p, d or f levels of Ir form a band edge, spin–orbit coupling mixes them, which can brighten a weak or forbidden transition, though not one that parity forbids.", "The order of its spins splits polarisations that the given structure makes alike, so the spread of the onsets is unsure, and the birefringence may owe something to that order.", "HSE06 can hold up moments and open a false gap in a compound of a 4d or 5d metal that is really a metal, as many ruthenates and molybdates are.", "The remaining notes are on the crystal's structure and ground state.", "Without a U, the gap in r²SCAN of a compound with moments on an open d shell can be several times too narrow.", "By the formula's charges, its Ir has four 5d electrons, and in an octahedron spin–orbit coupling usually leaves such an ion with no moment (J = 0). So the real crystal may well have no moments on Ir, and no order of them. In our tests K₂OsBr₆ and Ba₂YIrO₆ kept their moments even with the coupling, though both are really non-magnetic (Warzanowski et al., doi:10.1103/PhysRevB.108.125120, 2023; and Hammerath et al., arXiv:1707.06027, 2017)."], "on_the_method": {"known_error": "Our tests don't cover a spectrum that fails its checks."}}, "run_times": {"this_property": ["HSE06 single point with band energies (60 atoms, 8 k-points, bands at 8 k-points, spin-polarised): 3.9 min on 32 vCPUs (AMD EPYC).", "PBEsol+U single point, 2 runs (60 atoms, 4 k-points, spin-polarised): 1.8 to 2.8 min each on 4 vCPUs (AMD EPYC).", "PBEsol+U search for the lowest filling of the orbitals (60 atoms, 4 k-points, spin-polarised, light settings): 17 min on 16 vCPUs (AMD EPYC).", "PBEsol+U single point, 2 runs (60 atoms, 4 k-points, spin-polarised): 40 to 56 s each on 4 vCPUs (AMD EPYC).", "HSE06 single point with band energies (60 atoms, 8 k-points, bands at 8 k-points, spin-polarised): 27 min on 32 vCPUs (AMD EPYC).", "r²SCAN single point with independent-particle optics (60 atoms, 200 k-points, 276 empty bands, spin-polarised): 2.6 h on 32 vCPUs (AMD EPYC).", "r²SCAN single point with independent-particle optics (60 atoms, 200 k-points, 1 k-point for the optics, 168 empty bands, spin-polarised): 20 min on 16 vCPUs (AMD EPYC).", "Together these used 111 vCPU-hours."]}}